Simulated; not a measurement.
{"formula": "RhO2", "space_group": "P4_2/mnm", "property": "magnetic moments under pressure", "method": {"name": "r²SCAN, from cells of slightly less and more volume with the shape and atoms relaxed, at 0 K", "program": "dft", "known_error": "In our tests of r²SCAN on three strongly magnetic metals, the net moment's fall with pressure was within 12% of the measured one in two of them, but three times too small in YFe₂, and in 29 crystals whose d ln m/d ln V was 1 or more, another meta-GGA found no magnetic order in half, and typically differed by a factor of two in the rest."}, "notes": ["The remaining notes are on the crystal's structure and ground state.", "Without a U, r²SCAN can turn an insulating oxide or halide with moments into a metal.", "r²SCAN can give a metal moments that are too large, or that the real one lacks, and can choose the wrong order."], "caution": "The crystal's structure or ground state is in some doubt; see the notes after the results.", "structure": {"cell": {"a": 4.495, "c": 3.089}, "sites": [["Rh", "2a", 0, 0, 0], ["O", "4f", 0.3063, 0.3063, 0]], "relaxed_in": "r²SCAN", "starting_structure": "a measured one from the Crystallography Open Database"}, "values": {"log_moment_slope_with_log_volume": 1.46, "hydrostatic_bulk_modulus_GPa": 257}, "ground_state": {"method": "r²SCAN", "program": "dft", "energy_above_hull_meV_per_atom": 0, "magnetic_order": "ferromagnetic", "kind_of_order_is_decided_in_this_method": false}, "notes_on_the_results": {"notes": ["With 2% less and more volume (steps of 0.02 in ln V), and the shape and atoms relaxed, in the same magnetic order, the pressure changes by +5.41 and −4.89 GPa, which is a bulk modulus of 257 GPa. Each 1% of volume changes a by 0.40% and c by 0.20%.", "The integral of the spin density's size, which is 0.24 μB per atom, changes by −2.66% when squeezed and by +3.18% when stretched, so d ln m/d ln V is 1.46. The net moment changes by −0.018 and +0.022 μB per formula unit.", "The remaining notes are on the crystal's structure and ground state.", "The magnetic order is undecided, since the lowest states are too close to rank with confidence.", "The ground state leaves out spin–orbit coupling, which is strong on Rh, and can change or remove the moments, and with them the order and any gap."]}, "run_times": {"this_property": ["r²SCAN relaxation in a fixed cell, 5 runs (6 atoms, 1,408 k-points, spin-polarised): from 8 s to 11 s (both of those: 3 steps) on 16 vCPUs (AMD EPYC), summing to 45 s."]}}